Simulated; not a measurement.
{"formula": "NbV2Co9", "space_group": "P4/mmm", "property": "relaxed structure and formation energy", "method": {"name": "r²SCAN", "program": "dft", "known_error": "On magnetic metals in our tests, it missed measured formation enthalpies by 0.08 eV per atom and volumes by 2% on average. Its competing phases and elements may have used any of our builds. Put on one zero, their energies agreed within 0.13 meV per atom in nine of ten, but about one magnetic run in fifty ended in another state."}, "notes": ["A learned potential took the relaxation's first steps, and DFT finished it. No distortion of lower symmetry was looked for, except any that an order of spins or orbitals brings, so the crystal may be unstable against one.", "The hull is built from a list of measured and predicted phases of these elements, in the same method. Most of those were relaxed by a learned potential and then loosely by DFT, which in a few left the potential's cell as it was.", "In our tests the cohesive energies of 22 transition metals missed by 0.4 eV per atom on average, and a compound carries its elements' errors in proportion.", "The states at the Fermi level are averaged over about 0.1 eV.", "A label such as Co1 counts that element's sites, in the structure's order.", "The formation energy is relative to bcc Nb, bcc V and ferromagnetic fcc Co (lower in r²SCAN than its usual form).", "Our list of phases has no other structure of this formula, so none was compared.", "r²SCAN puts the magnetic metals Cr, Fe and Co too low in energy beside many of their compounds, so one that has been made can seem unstable, most of all where that element is among its competing phases. In our tests, the formation energies of CoSb, Co₂P, Zr₂Co, HfCo₂, FeGe, FeSi and Cr₃Si lay about 0.1 to 0.2 eV per atom above measured ones, but those of Pt's alloys with Cr or Fe (CrPt₃, FePt, FePt₃ and Fe₃Pt) lay about as far below.", "r²SCAN can give a metal moments that are too large, or that the real one lacks, and can choose the wrong order."], "values": {"formation_energy_eV_per_atom": -0.025, "energy_above_hull_meV_per_atom": 48, "cohesive_energy_eV_per_atom": 4.88, "band_gap_eV": 0.0, "states_at_fermi_level_per_eV_per_atom": 0.57, "unenhanced_sommerfeld_coefficient_mJ_per_K2_per_mol_of_atoms": 1.34, "density_g_per_cm3": 8.96, "volume_Å3_per_atom": 11.2, "magnetic_order": "ferrimagnetic", "kind_of_order_is_decided_in_this_method": true, "net_moment_μB_per_formula_unit": 5.51, "dimensions_of_bonding": 3, "is_polar": false, "nearest_neighbours_Å": {"V–Co": 2.44, "Co–Co": 2.47, "Nb–Co": 2.53}, "neighbours": {"Nb": "12 Co (4 at 2.53 and 8 at 2.58 Å) [cuboctahedron]", "V": "12 Co (4 at 2.44, 4 at 2.50 and 4 at 2.53 Å) [cuboctahedron]", "Co1": "4 Nb at 2.53 Å and 8 Co at 2.58 Å [cuboctahedron]", "Co2": "8 Co (4 at 2.47 and 4 at 2.53 Å) and 4 V at 2.50 Å [cuboctahedron]", "Co3": "8 Co at 2.47 Å and 4 V at 2.53 Å [cuboctahedron]", "Co4": "2 V at 2.44 Å, 8 Co (2 at 2.47, 4 at 2.53 and 2 at 2.58 Å) and 2 Nb at 2.58 Å [cuboctahedron]"}, "shortest_distances_of_other_pairs_Å": {"V–V": 3.49, "Nb–V": 3.51, "Nb–Nb": 3.57}, "lowest_mixture_of_other_formulas": [{"formula": "Co", "share_of_atoms": 0.5}, {"formula": "VCo", "space_group": "Pm-3m", "share_of_atoms": 0.333, "formation_energy_eV_per_atom": -0.155, "structure_is_from": "the Materials Project"}, {"formula": "NbCo", "space_group": "Pm-3m", "share_of_atoms": 0.167, "formation_energy_eV_per_atom": -0.127, "structure_is_from": "the Materials Project"}], "energy_above_that_mixture_meV_per_atom": 48}, "structure": {"cell": {"a": 3.575, "c": 10.522}, "sites": [["Nb", "1a", 0, 0, 0], ["V", "2g", 0, 0, 0.334], ["Co", "1c", 0.5, 0.5, 0], ["Co", "2e", 0, 0.5, 0.5], ["Co", "2h", 0.5, 0.5, 0.3381], ["Co", "4i", 0, 0.5, 0.1763]], "relaxed_in": "r²SCAN", "before_relaxation": {"source": "a calculated one from the Alexandria database", "space_group": "P4/mmm", "cell": {"a": 3.561, "c": 10.663}, "sites": [["Nb", "1a", 0, 0, 0], ["V", "2g", 0, 0, 0.3369], ["Co", "1c", 0.5, 0.5, 0], ["Co", "2e", 0, 0.5, 0.5], ["Co", "2h", 0.5, 0.5, 0.3372], ["Co", "4i", 0, 0.5, 0.1767]]}}, "run_times": {"relaxation_and_ground_state": ["The learned potential PET-OMat, first guess at the structure, which DFT may not use (12 atoms): 7 s on 4 vCPUs (Intel Xeon).", "r²SCAN single point, 2 runs (12 atoms, spin-polarised): 40 s (100 k-points) and 59 s (324 k-points, light settings) on 4 vCPUs (AMD EPYC).", "r²SCAN single point, 7 runs (24 atoms, spin-polarised, light settings): from 2.3 min (200 k-points) to 69 min (192 k-points) on 16 vCPUs (AMD EPYC), summing to 2.3 h.", "r²SCAN relaxation, 4 runs: from 11 s (12 atoms, 288 k-points, 6 steps) to 2.3 min (24 atoms, 144 k-points, spin-polarised, 12 steps) on 16 vCPUs (AMD EPYC), summing to 4.9 min.", "r²SCAN single point, 63 runs (12 atoms): from 12 s (324 k-points, light settings) to 2.8 min (324 k-points, spin-polarised, light settings) on 4 vCPUs, summing to 68 min.", "r²SCAN single point, 4 runs (spin-polarised): from 17 s (12 atoms, 726 k-points) to 78 s (24 atoms, 200 k-points, light settings) on 16 vCPUs (AMD EPYC), summing to 3.5 min.", "r²SCAN single point, with its SCF unconverged, 2 runs (24 atoms, spin-polarised, light settings): 6.1 min (200 k-points) and 7.3 min (192 k-points) on 16 vCPUs.", "r²SCAN single point with band energies (12 atoms, 726 k-points, bands at 164 k-points, spin-polarised): 25 s on 16 vCPUs (AMD EPYC).", "Together these used 48 vCPU-hours."]}}